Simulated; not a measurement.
{"formula": "Ce2Ac3UN6", "space_group": "C2/m", "property": "Bader charges", "method": {"name": "r²SCAN, with Bader's analysis of the density", "program": "our DFT code", "known_error": "In our tests on over 100 crystals, our DFT code's and VASP's mean charges of an element differed by 0.01 e in the median, and by about 0.3 e at most, in perchlorates, where our DFT code's match a calculation with all the electrons."}, "notes": ["A Bader charge is not an oxidation state: in a salt it's usually smaller, and in an alloy it also counts how the atoms share the space.", "Our own script averages the atoms' charges, and gives any maximum of the density on a bond between two like atoms of a non-metal or metalloid to those atoms.", "Electrons between the atoms, as in an electride, count as an atom's unless the density has a maximum there.", "The values leave out spin–orbit coupling.", "The remaining notes are on the crystal's structure and ground state.", "r²SCAN leaves the 4f electron of trivalent Ce at the Fermi level, which can make an insulator a metal. A partly filled 4f shell has several states in r²SCAN, and a calculation can end in one that is up to 0.1 eV per atom above the lowest.", "A partly filled 5f shell has several states in r²SCAN, and a calculation can end in one that is up to 0.1 eV per atom above the lowest, with another gap and another ranking of the magnetic orders. In our tests, r²SCAN's volumes for metals with moments on uranium ran from 4% too small to 7% too large. In our tests against measurement, r²SCAN bound U₂N₃ too strongly, by 0.12 to 0.15 eV per atom, though it had UN's formation energy right.", "DFT can miss strong correlation in the 5f bands of uranium, so the real states at the Fermi level may be quite different.", "r²SCAN can give a metal moments that are too large, or that the real one lacks, and can choose the wrong order."], "caution": "The crystal's structure or ground state is in some doubt; see the notes after the results.", "values": {"mean_charges_e": {"Ce": 1.77, "Ac": 1.59, "U": 2.29, "N": -1.77}, "mean_basin_volumes_Å3": {"Ce": 18.6, "Ac": 24.0, "U": 16.5, "N": 14.9}}, "structure": {"cell": {"a": 6.386, "b": 11.026, "c": 6.469, "beta": 109.14}, "sites": [["Ce", "4g", 0, 0.1664, 0], ["Ac", "2c", 0, 0, 0.5], ["Ac", "4h", 0, 0.3306, 0.5], ["U", "2b", 0, 0.5, 0], ["N", "4i", 0.2646, 0, 0.2137], ["N", "8j", 0.2196, 0.3477, 0.2016]], "relaxed_in": "r²SCAN", "starting_structure": "a calculated one from the Alexandria database"}, "ground_state": {"method": "r²SCAN", "program": "our DFT code", "energy_above_hull_meV_per_atom": 5, "magnetic_order": "antiferromagnetic"}, "notes_on_the_results": {"notes": ["The remaining notes are on the crystal's structure and ground state.", "The ground state's moments on uranium are the spins alone, without the orbital moments that spin–orbit coupling brings. The real moments on uranium, and their order, may be quite different, and in many such metals they vanish."]}, "run_times": {"this_property": ["Our DFT code, r²SCAN single point with Bader charges (24 atoms, 256 k-points, spin-polarised): 1.7 min on 16 vCPUs (AMD EPYC)."]}}